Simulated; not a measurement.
{"formula": "Rh5Zn6Ga", "space_group": "Immm", "property": "relaxed structure and formation energy", "method": {"name": "r²SCAN", "program": "dft", "known_error": "On alloys and other crystals with few anions or none in our tests, it missed measured formation enthalpies by 0.05 eV per atom and volumes by 1.5% on average. Its competing phases and elements may have used any of our builds. Put on one zero, their energies agreed within 0.13 meV per atom in nine of ten, but about one magnetic run in fifty ended in another state."}, "notes": ["The hull is built from a list of measured and predicted phases of these elements, in the same method. Most of those were relaxed by a learned potential and then loosely by DFT, which in a few left the potential's cell as it was.", "In our tests the cohesive energies of 22 transition metals missed by 0.4 eV per atom on average, and a compound carries its elements' errors in proportion.", "The states at the Fermi level are averaged over about 0.1 eV.", "A label such as Rh1 counts that element's sites, in the structure's order.", "The formation energy is relative to fcc Rh, hcp Zn and α-Ga.", "Our list of phases has no other structure of this formula, so none was compared."], "structure": {"cell": {"a": 4.151, "b": 6.3, "c": 12.401}, "sites": [["Rh", "2a", 0, 0, 0], ["Rh", "4i", 0, 0, 0.3534], ["Rh", "4j", 0.5, 0, 0.1717], ["Zn", "4h", 0, 0.2774, 0.5], ["Zn", "8l", 0, 0.2362, 0.1735], ["Ga", "2d", 0.5, 0, 0.5]], "relaxed_in": "r²SCAN", "before_relaxation": {"source": "a calculated one from the Alexandria database", "space_group": "Immm", "cell": {"a": 4.202, "b": 6.39, "c": 12.551}, "sites": [["Rh", "2a", 0, 0, 0], ["Rh", "4i", 0, 0, 0.3536], ["Rh", "4j", 0.5, 0, 0.1721], ["Zn", "4h", 0, 0.2775, 0.5], ["Zn", "8l", 0, 0.2362, 0.1733], ["Ga", "2d", 0.5, 0, 0.5]]}}, "values": {"formation_energy_eV_per_atom": -0.444, "energy_above_hull_meV_per_atom": 73, "cohesive_energy_eV_per_atom": 3.68, "band_gap_eV": 0.0, "states_at_fermi_level_per_eV_per_atom": 0.23, "unenhanced_sommerfeld_coefficient_mJ_per_K2_per_mol_of_atoms": 0.54, "density_g_per_cm3": 10.0, "volume_Å3_per_atom": 13.51, "magnetic_order": "none", "dimensions_of_bonding": 3, "is_polar": false, "nearest_neighbours_Å": {"Rh–Zn": 2.5, "Zn–Ga": 2.71}, "neighbours": {"Rh1": "8 Zn (4 at 2.50 and 4 at 2.62 Å), 4 Rh at 2.97 Å and 2 Ga at 3.15 Å", "Rh2": "8 Zn (2 at 2.52 and 6 at 2.68 Å), 2 Ga at 2.76 Å and 2 Rh at 3.06 Å", "Rh3": "8 Zn (2 at 2.54 and 6 at 2.55 Å) and 4 Rh (2 at 2.97 and 2 at 3.06 Å)", "Zn1": "6 Rh (2 at 2.50, 2 at 2.52 and 2 at 2.55 Å), 2 Ga at 2.71 Å and 5 Zn (1 at 2.80 and 4 at 2.99 Å)", "Zn2": "7 Rh at 2.54 to 2.68 Å, 1 Ga at 2.72 Å and 5 Zn (2 at 2.82, 1 at 2.98 and 2 at 2.99 Å)", "Ga": "8 Zn (4 at 2.71 and 4 at 2.72 Å) and 6 Rh (4 at 2.76 and 2 at 3.15 Å)"}, "lowest_mixture_of_other_formulas": [{"formula": "RhZn2", "space_group": "Cmcm", "share_of_atoms": 0.375, "formation_energy_eV_per_atom": -0.428, "structure_is_from": "Alexandria"}, {"formula": "Rh2ZnGa", "space_group": "Fm-3m", "share_of_atoms": 0.333, "formation_energy_eV_per_atom": -0.676, "structure_is_from": "the Materials Project"}, {"formula": "Rh3Zn4", "space_group": "R-3", "share_of_atoms": 0.292, "formation_energy_eV_per_atom": -0.451, "structure_is_from": "Alexandria"}], "energy_above_that_mixture_meV_per_atom": 73}, "notes_on_the_results": {"notes": ["DFT reaches this structure both by itself and after a learned potential has taken the relaxation's first steps. No distortion of lower symmetry was looked for, except any that an order of spins or orbitals brings, so the crystal may be unstable against one.", "No lower state came from starting with parallel spins."]}, "run_times": {"relaxation_and_ground_state": ["The learned potential PET-MAD, first guess at the structure, which DFT may not use (12 atoms): 12 s on 4 vCPUs (AMD EPYC).", "r²SCAN single point, 6 runs (12 atoms): from 10 s (192 k-points, light settings) to 19 s (540 k-points) on 4 vCPUs, summing to 93 s.", "r²SCAN relaxation, 3 runs (12 atoms): from 7 s (120 k-points, 5 steps) to 15 s (240 k-points, 8 steps) on 16 vCPUs (AMD EPYC), summing to 30 s.", "r²SCAN single point with band energies (12 atoms, 320 k-points, bands at 210 k-points): 15 s on 16 vCPUs (AMD EPYC).", "Together these used 19 vCPU-minutes."]}}